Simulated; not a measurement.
{"title": "Diffusion of Si through ordered TiAlN₂, by N vacancies", "series": ["Guests in ordered TiAlN₂, on the N site", "Si in conducting nitrides, on a non-metal's site"], "method": "Plane-wave PAW DFT in our DFT code, in a neutral periodic cell of the ideal crystal, of fixed size, at 0 K, with no zero-point energy or spin–orbit coupling. The learned potential PET-OMat-S 1.0 proposed starting structures, and gives none of the values. r²SCAN relaxed them with quicker settings: a 2×2×2 k-mesh, a smearing of 0.2 eV, coarser grids, larger cores for a host's late metals, and plane waves that fade out around 390 eV. r²SCAN's energies are single points at those structures, on a 6×6×6 mesh (interpolated from a coarser one) with that cutoff at 510 eV and a search for lower electronic and magnetic states, and are extrapolated from a smearing of 0.1 eV to none. PBEsol, RPBE and optB86b-vdW gave single points on the coarse mesh, with spin only where r²SCAN has moments and with those structures stretched to each one's own lattice, and take r²SCAN's correction for the mesh. HSE06 did likewise at r²SCAN's lattice, for r²SCAN's lowest form and highest saddle alone, though a hybrid on so coarse a mesh is unreliable in a conductor.", "search": "The potential found 15 forms and tried 66 paths between them. r²SCAN then made 15 relaxations, screened the saddles that could matter by single points, and made 6 climbing-image elastic bands, from bent starts. No saddle's vibrations were calculated. The search allows one vacancy, within 5.1 Å of the guest, and at most one host atom on a wrong site, so it leaves out clusters of vacancies. This is diffusion through the perfect lattice, while in a real film grain boundaries are often much faster.", "definitions": "The migration barrier is the highest saddle of the lowest path found on which the guest can travel without end, over the defect's lowest form. The pair has to travel as a whole, so the vacancy must also get round the guest, or leave it and come back. A binding energy is positive where the two attract. The activation energies are the highest saddle over the lone guest on its site, with and without the cost of making the vacancy, and hold at low temperature while few guests are paired. But where a vacancy costs less than the binding energy, most guests on these sites are paired in equilibrium, so the one with equilibrium vacancies counts from the pair, and equals the migration barrier. Clusters aren't allowed for. A guest that prefers another sort of site has to pay that difference too. A removed host atom joins its own pure element (hexagonal close-packed Ti; face-centred cubic Al; N₂ gas), so energies for different sites aren't for one equilibrium. A relaxation volume is by how much the defect would swell the crystal at a fixed shape (which the bulk modulus also assumes), and directions are on the conventional cell's three axes.", "known_errors": "Against measurements, the main method's activation energies with equilibrium vacancies, taken at a pure element's chemical potential or midway between the two and not at these records' narrower limits, were 51% off on average (2.25 eV, and at worst 101% too high, for Mo in MoSi₂) for 10 cases in TiC, ZrC, NbC, NiAl, MoSi₂, TiSi₂, CoSi₂ and TiN, and 9 were too high. That misses our mark for the values. The other functionals erred alike. The cell's size and the search's limits explain a part. The rest, which wasn't tested, is probably that real samples are off stoichiometry, and diffuse by clusters of defects or along boundaries. So diffusion in a real film may be many decades faster. The barrier wasn't checked apart from the other terms. In tests, a final mesh 1.6 times as dense moved 9 barriers by 0.01 eV on average (0.4% of their size, and 0.03 eV at most), and 21 vacancies' formation energies by 0.03 eV on average (1.4% of their size, and 0.13 eV at most). Cells of twice the size moved 14 barriers by 0.09 eV on average (3.0% of their size, and 0.39 eV at most), and 12 vacancies' formation energies by 0.07 eV on average (2.3% of their size, and 0.29 eV at most). VASP in our DFT code's place moved 7 barriers by 0.01 eV on average (0.3% of their size, and 0.02 eV at most), and 4 vacancies' formation energies by 0.01 eV on average (0.3% of their size, and 0.02 eV at most). The search can miss a lower path or form. Of 53 routes that a test searched again, twice as hard and with other potentials, 4 ended with a saddle or a resting form over 0.1 eV lower, and 2 with one that much higher, by up to 23% of the barrier. Binding energies are less sure in proportion. The denser mesh moved 7 of them by 0.03 eV on average (9% of their size, and 0.06 eV at most), and the larger cells moved 10 by 0.04 eV (10%, and 0.14 eV at most).", "host": {"name": "ordered TiAlN₂", "structure": "rock salt with its two metals in the γ-LiFeO₂ order, as a model of the random alloy", "space_group": "I4_1/amd (141)", "r²SCAN lattice constants, Å": [4.155, 4.155, 8.316], "r²SCAN bulk modulus, GPa": 278, "supercell": "128 sites, at least 11.75 Å from their images", "formation energy, eV per atom": {"r²SCAN": -1.56, "PBEsol": -1.51, "RPBE": -1.14, "optB86b-vdW": -1.54}, "r²SCAN mean Bader charges, e": {"Ti": 1.85, "Al": 2.54, "N": -2.19}}, "values": {"migration barrier, eV": {"r²SCAN": 3.63, "PBEsol": 3.09, "RPBE": 3.09, "optB86b-vdW": 3.25, "HSE06": 3.52}, "vacancy's formation energy, eV": {"against pure N": {"r²SCAN": 4.14, "PBEsol": 3.79, "RPBE": 3.1, "optB86b-vdW": 3.96}}, "activation energy with equilibrium vacancies, eV": {"against pure N": {"r²SCAN": 6.86, "PBEsol": 6.26, "RPBE": 5.47, "optB86b-vdW": 6.5}}, "binding energy of the lowest pair, eV": {"r²SCAN": 0.91, "PBEsol": 0.62, "RPBE": 0.73, "optB86b-vdW": 0.71}, "activation energy at a fixed concentration of vacancies, eV": {"r²SCAN": 2.72, "PBEsol": 2.47, "RPBE": 2.36, "optB86b-vdW": 2.54}, "r²SCAN binding energy of a pair 5.09 Å apart, partly with the quicker settings, eV": 0.0, "the path's highest hop that moves the guest": {"in which": "the guest moves 2.07 Å", "its top over the lowest pair, eV": {"r²SCAN": 1.29, "PBEsol": 1.22, "RPBE": 1.15, "optB86b-vdW": 1.18}}, "directions": "That barrier is for travel in all three dimensions.", "agreement": "r²SCAN, PBEsol, RPBE and optB86b-vdW put the migration barrier from 3.09 to 3.63 eV, a spread of 15% of r²SCAN's value."}, "rates": {"about": "Each is log₁₀ of a rate in s⁻¹, as ν exp(−E/kT) with that functional's energy. ν is 11 THz, the frequency in a sine-shaped well of the limiting hop's r²SCAN height, length and mass. That leaves out the entropy and the number of equivalent hops, which can add two or more decades, and an error of 0.1 eV is 0.75 decades at 400 °C.", "one pair's passages over the highest saddle": {"100 °C": {"r²SCAN": -36.0, "PBEsol": -28.6, "RPBE": -28.7, "optB86b-vdW": -30.9}, "400 °C": {"r²SCAN": -14.1, "PBEsol": -10.1, "RPBE": -10.1, "optB86b-vdW": -11.3}, "800 °C": {"r²SCAN": -4.0, "PBEsol": -1.4, "RPBE": -1.5, "optB86b-vdW": -2.2}}}, "the lowest form, in r²SCAN": {"form": "The guest is on a site of N, 0.37 Å from its centre. Empty site: N (2.4 Å from the guest).", "guest's nearest atoms' distances, Å": {"Al": [2.19, 2.2, 2.47], "Ti": [2.28, 2.28, 2.39]}, "guest's Bader charge, e": -2.14, "guest's Bader volume, Å³": 19.5, "guest's moment, μB": 0.0, "relaxation volume, Å³": 14.5, "atoms around the guest (x y z from it, Å)": "Al -0.01 -0.55 2.12; Al -0.01 2.14 -0.49; Ti 2.23 -0.33 -0.33; Ti -2.23 -0.33 -0.33; Ti 0.00 -0.28 -2.38; Al 0.00 -2.45 -0.27; N 2.19 1.83 -0.46; N -2.19 1.83 -0.46; N 2.15 -0.39 1.93; N -2.16 -0.38 1.93; Ti 1.80 1.65 1.64; Ti -1.81 1.65 1.64; N 0.00 1.83 -2.37; N 0.00 -2.46 1.75; N 2.11 -2.41 -0.39; N -2.11 -2.41 -0.39; N 2.09 -0.31 -2.48; N -2.09 -0.31 -2.48; N 0.00 -2.39 -2.27"}, "the highest saddle, in r²SCAN": {"on a hop in which": "an atom of N moves 3.14 Å", "that atom's nearest atoms' distances, Å": {"Si": [1.7], "Al": [1.8], "Ti": [1.92, 2.17]}, "guest's nearest atoms' distances, Å": {"N": [1.7]}, "guest's Bader charge, e": -0.66, "guest's Bader volume, Å³": 14.2, "guest's moment, μB": 0.0, "relaxation volume, Å³": 19.2, "atoms around the guest (x y z from it, Å)": "N -0.84 -0.71 1.30; Ti 2.21 0.04 -0.19; Ti -0.02 -0.02 -2.27; Ti -2.27 -0.02 -0.17; Al 0.01 2.28 -0.14; Al -0.07 -2.27 -0.26; Al 0.31 0.28 2.27; N 0.00 2.15 1.90; N 2.10 -2.09 -0.22; N -2.14 2.10 -0.22; N -0.01 2.12 -2.14; N 2.13 2.13 -0.23; N 2.17 0.03 2.11; N -0.02 -2.13 -2.19; N -2.18 -2.13 -0.29; N 2.07 0.00 -2.33; N -2.12 0.00 -2.32; Ti -2.09 -2.02 1.93"}, "path": {"about": "Energies here are r²SCAN's with the quicker settings, over form A, which is the lowest with the final ones. These hops can be repeated without end, and each round advances the guest by 2.08 Å along [0 1 0] on average.", "forms": {"A": {"energy, eV": 0.0, "form": "The guest is on a site of N, 0.37 Å from its centre. Empty site: N (2.4 Å from the guest)."}, "B": {"energy, eV": 0.31, "form": "The guest is on a site of N, 0.26 Å from its centre. Empty site: N (2.7 Å from the guest)."}}, "hops": [{"from": "A", "to": "B", "in which": "an atom of N moves 3.14 Å", "top, eV": 3.67}, {"from": "B", "to": "A", "in which": "an atom of N moves 3.14 Å", "top, eV": 3.67}, {"from": "A", "to": "A", "in which": "the guest moves 2.07 Å", "top, eV": 1.26}]}, "run_times": ["r²SCAN relaxation of the perfect supercell, in our DFT code (128 atoms): 61 s on 16 vCPUs (AMD EPYC).", "r²SCAN single points at the full cutoff, on the fine mesh with a search for lower electronic states, and on the coarse mesh, in our DFT code, 8 runs (127 to 128 atoms): 960 to 2,859 s each on 16 vCPUs (AMD EPYC).", "single points in PBEsol, RPBE, optB86b-vdW, in our DFT code, 4 runs (127 to 128 atoms): 66 to 3,187 s each on 8 vCPUs (AMD EPYC).", "relaxations of a reference crystal or molecule in each functional, in our DFT code, 10 runs (2 to 8 atoms): 4 to 107 s each on 8 vCPUs (AMD EPYC).", "a search for forms and paths with the learned potential PET-OMat-S 1.0, which only proposes structures (127 atoms): 625 s on 8 vCPUs (AMD EPYC).", "a stretch of the search for the lowest path, which is many r²SCAN relaxations and elastic bands, in our DFT code (127 atoms): 2,237 s on 16 vCPUs (Intel Xeon).", "single points in HSE06, in our DFT code (127 atoms): 612 s on one H200.", "a search for single sites' forms with the learned potential PET-OMat-S 1.0, which only proposes structures, 2 runs (127 to 128 atoms): 64 to 343 s each on 4 vCPUs (AMD EPYC, Intel Xeon).", "r²SCAN relaxations of one site, in our DFT code, 2 runs (127 to 128 atoms): 65 to 102 s each on 8 vCPUs (AMD EPYC)."]}